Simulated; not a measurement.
{"formula": "La2Pd4In5", "space_group": "Fmmm", "property": "relaxed structure and formation energy", "method": {"name": "r²SCAN", "program": "dft", "known_error": "On alloys and other crystals with few anions or none in our tests, it missed measured formation enthalpies by 0.05 eV per atom and volumes by 1.5% on average. Its competing phases and elements may have used any of our builds. Put on one zero, their energies agreed within 0.13 meV per atom in nine of ten, but about one magnetic run in fifty ended in another state."}, "notes": ["A learned potential took the relaxation's first steps, and DFT finished it. No distortion of lower symmetry was looked for, except any that an order of spins or orbitals brings, so the crystal may be unstable against one.", "The hull is built from a list of measured and predicted phases of these elements, in the same method. Most of those were relaxed by a learned potential and then loosely by DFT, which in a few left the potential's cell as it was.", "In our tests the cohesive energies of 22 transition metals missed by 0.4 eV per atom on average, and a compound carries its elements' errors in proportion.", "The states at the Fermi level are averaged over about 0.1 eV.", "A label such as In1 counts that element's sites, in the structure's order.", "The formation energy is relative to double hcp La, fcc Pd (ferromagnetic in r²SCAN, unlike the real metal; the moments lower that metal by about 10 meV per Pd atom) and tetragonal In."], "structure": {"cell": {"a": 5.867, "b": 9.914, "c": 17.27}, "sites": [["La", "8i", 0, 0, 0.3708], ["Pd", "16m", 0, 0.153, 0.1314], ["In", "4a", 0, 0, 0], ["In", "8e", 0.25, 0.25, 0], ["In", "8f", 0.25, 0.25, 0.25]], "relaxed_in": "r²SCAN", "before_relaxation": {"source": "a calculated one from the Alexandria database", "space_group": "Fmmm", "cell": {"a": 5.91, "b": 9.919, "c": 17.47}, "sites": [["La", "8i", 0, 0, 0.3735], ["Pd", "16m", 0, 0.1545, 0.1313], ["In", "4a", 0, 0, 0], ["In", "8e", 0.25, 0.25, 0], ["In", "8f", 0.25, 0.25, 0.25]]}}, "values": {"formation_energy_eV_per_atom": -0.676, "energy_above_hull_meV_per_atom": 86, "cohesive_energy_eV_per_atom": 3.97, "band_gap_eV": 0.0, "states_at_fermi_level_per_eV_per_atom": 0.38, "unenhanced_sommerfeld_coefficient_mJ_per_K2_per_mol_of_atoms": 0.89, "density_g_per_cm3": 8.45, "volume_Å3_per_atom": 22.83, "magnetic_order": "none", "dimensions_of_bonding": 3, "is_polar": false, "nearest_neighbours_Å": {"Pd–In": 2.7, "La–Pd": 3.3}, "neighbours": {"La": "6 Pd (4 at 3.30 and 2 at 3.44 Å) and 10 In (4 at 3.56, 4 at 3.64 and 2 at 3.69 Å)", "Pd": "5 In (2 at 2.70, 1 at 2.73 and 2 at 2.87 Å), 1 Pd at 3.03 Å and 3 La (2 at 3.30 and 1 at 3.44 Å)", "In1": "4 Pd at 2.73 Å, 4 In at 2.88 Å and 4 La at 3.69 Å [icosahedron]", "In2": "4 Pd at 2.87 Å, 4 In (2 at 2.88 and 2 at 2.93 Å) and 4 La at 3.64 Å [icosahedron]", "In3": "4 Pd at 2.70 Å, 2 In at 2.93 Å and 4 La at 3.56 Å"}, "lowest_mixture_of_other_formulas": [{"formula": "La2Pd3In4", "space_group": "Pnma", "share_of_atoms": 0.503, "formation_energy_eV_per_atom": -0.801, "structure_is_from": "OQMD"}, {"formula": "LaPd3In2", "space_group": "Pnma", "share_of_atoms": 0.252, "formation_energy_eV_per_atom": -0.795, "structure_is_by_analogy": true}, {"formula": "La4Pd10In21", "space_group": "C2/m", "share_of_atoms": 0.245, "formation_energy_eV_per_atom": -0.649, "structure_is_from": "the Materials Project"}], "energy_above_that_mixture_meV_per_atom": 86}, "notes_on_the_results": {"notes": ["Another structure of this formula, one built by analogy in space group P2_1/m, lies 76 meV per atom below the crystal. That structure has a formation energy of −0.753 eV per atom and 21.6 Å³ per atom, and is listed with 22 atoms in its primitive cell. On its own mesh of k-points, that structure's gap is zero in r²SCAN.", "No lower state came from starting with parallel or opposed spins."]}, "run_times": {"relaxation_and_ground_state": ["The learned potential PET-MAD, first guess at the structure, which DFT may not use (11 atoms): 16 s on 4 vCPUs (Intel Xeon).", "r²SCAN single point, 8 runs (11 atoms): from 18 s (135 k-points, light settings) to 59 s (135 k-points, spin-polarised, light settings) on 4 vCPUs (Intel Xeon), summing to 5.3 min.", "r²SCAN single point, 4 runs (22 atoms, 60 k-points, spin-polarised, light settings): 15 to 22 s each on 16 vCPUs (Intel Xeon), summing to 77 s.", "r²SCAN relaxation (11 atoms, 189 k-points, 6 steps): 18 s on 16 vCPUs (Intel Xeon).", "r²SCAN single point with band energies (11 atoms, 192 k-points, bands at 162 k-points): 22 s on 16 vCPUs (Intel Xeon).", "Together these used 53 vCPU-minutes."]}}